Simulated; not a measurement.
{"formula": "Sc2MgAu", "space_group": "P4/mmm", "property": "Mössbauer parameters", "of": {"nucleus": "197Au"}, "method": {"name": "r²SCAN", "program": "dft", "known_error": "Those of linear gold(I) were 11 to 38% too small, and those of square-planar gold(III) up to 1.9 mm/s off, most of all where the measured one is near zero."}, "notes": ["Spin–orbit coupling is left out, which can move the gradients at and beside Au. In our tests it moved some heavy elements' by next to nothing, and Bi's in Bi₂Se₃ by over half.", "The line was fitted to shifts from −1.47 to +2.45 mm/s, so one outside that range may be further off."], "values": {"sites": {"Au": {"isomer_shift_mm_per_s": null, "quadrupole_splitting_mm_per_s": -1.53, "Vzz_1e21_V_per_m2": -14.5, "asymmetry": 0, "Vzz_axis": "along c"}}}, "structure": {"cell": {"a": 3.502, "c": 6.828}, "sites": [["Sc", "2g", 0, 0, 0.2679], ["Mg", "1c", 0.5, 0.5, 0], ["Au", "1d", 0.5, 0.5, 0.5]], "relaxed_in": "r²SCAN", "starting_structure": "a calculated one from the Alexandria database"}, "ground_state": {"method": "r²SCAN", "program": "dft", "energy_above_hull_meV_per_atom": 73, "magnetic_order": "none"}, "notes_on_the_results": {"notes": ["The parameters are for atoms at rest. Velocities are for the γ ray of 77.3 keV. The splitting has the sign of eQVzz, for the ground level's tabulated quadrupole moment Q of +547 mb (Stone, IAEA, INDC(NDS)-0833, 2021).", "At Au the isomer shift comes out as +5.77 mm/s.", "By Löwdin's projections in the DFT code, Au's d orbitals hold 9.59 electrons, and dxy + dx²−y² − (dxz + dyz)/2 − dz² is +0.01, with z along the axis of Vzz. These counts move charge from anions to cations, so they compare only between sites with like neighbours, and to about 0.03 electron. A positive imbalance makes Vzz more positive, but uneven p orbitals, which aren't counted, often outweigh it.", "The isomer shift is against a source in Pt, from the density at the nucleus by a straight line that is fitted to the measured shifts of 12 sites. It misses those by nearly a fifth of their range, so the shift isn't given as a value."]}, "run_times": {"this_property": ["r²SCAN single point with electric field gradients (4 atoms, 11,638 k-points): 1.8 min on 4 vCPUs (Intel Xeon).", "r²SCAN single point with electric field gradients on a coarser k-mesh as a check (4 atoms, 4,624 k-points): 48 s on 4 vCPUs (Intel Xeon).", "r²SCAN single point (4 atoms, 2,560 k-points): 20 s on 4 vCPUs (Intel Xeon).", "Together these used 12 vCPU-minutes."]}}